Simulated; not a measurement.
{"formula": "TlHoS2", "space_group": "R-3m", "property": "electric field gradients and quadrupole couplings", "method": {"name": "r²SCAN+rVV10", "program": "our DFT code", "known_error": "In our tests on 74 crystals, 83 quadrupole couplings of various elements lay typically 10% from the measured ones, and within 25% four times in five, though small ones can be far off."}, "notes": ["The gradients are for atoms at rest. Vzz is the tensor's principal value of largest size. A coupling is the size of eQVzz/h, for the isotope's tabulated quadrupole moment Q (Stone, IAEA, INDC(NDS)-0833, 2021).", "Spin–orbit coupling is left out, which can move the gradients at and beside Tl. In our tests it moved some heavy elements' by next to nothing, and Bi's in Bi₂Se₃ by over half.", "We haven't compared a gradient at Tl with measurement, so the known error doesn't cover it.", "Any hyperfine field from the 4f moments of Ho is left out.", "The remaining notes are on the crystal's structure and ground state.", "Ho is calculated as trivalent, with its 4f electrons held in the core, so their moment and levels are left out. Its PAW file is pslibrary's, regenerated with an added f projector that was set by agreement with VASP.", "The gap in r²SCAN+rVV10 is typically 20 to 30% too narrow, by our tests.", "With spin–orbit coupling a gap in r²SCAN+rVV10 is usually too narrow, so it needn't be nearer the real one than the gap without.", "The ground state's values with spin–orbit coupling are our DFT code's without it, plus the changes that VASP finds in r²SCAN, since our DFT code can't add it with our PAW files that hold 4f electrons in the core."], "caution": "The crystal's structure or ground state is in some doubt; see the notes after the results.", "structure": {"cell": {"a": 3.963, "c": 22.383}, "sites": [["Tl", "3a", 0, 0, 0], ["Ho", "3b", 0, 0, 0.5], ["S", "6c", 0, 0, 0.233]], "relaxed_in": "r²SCAN+rVV10", "starting_structure": "a calculated one from the Materials Project"}, "values": {"sites": {"Tl": {"Vzz_1e21_V_per_m2": -7.87, "asymmetry": 0.0}, "Ho": {"Vzz_1e21_V_per_m2": null}, "S": {"Vzz_1e21_V_per_m2": 1.14, "asymmetry": 0.0, "Vzz_axis": "along c", "isotope": "33S", "quadrupole_coupling_size_MHz": 1.91, "highest_NQR_line_MHz": 0.957}}}, "ground_state": {"method": "r²SCAN+rVV10", "program": "our DFT code", "energy_above_hull_meV_per_atom": 0, "magnetic_order_without_4f_moments": "none"}, "notes_on_the_results": {"notes": ["In 10²¹ V/m², Vzz comes out as +3.34 (asymmetry 0.00) at Ho. That isn't given as a value, since the 4f electrons are frozen as a round shell, which leaves out their own gradient.", "By Löwdin's projections, S's p orbital along the axis of Vzz holds 1.56 electrons, and the two across it 1.60 each on average. These counts move charge from anions to cations, so they compare only between sites with like neighbours, and to about 0.03 electron. In our tests an imbalance of under 0.2 electron followed the gradient poorly.", "The remaining notes are on the crystal's structure and ground state.", "The ground state's band edges weren't searched for again with spin–orbit coupling, so its gap with that may be too wide."]}, "run_times": {"this_property": ["Our DFT code, r²SCAN+rVV10 single point with electric field gradients (4 atoms, 400 k-points): 7 s on 4 vCPUs (AMD EPYC).", "Our DFT code, r²SCAN+rVV10 single point (4 atoms, 400 k-points): 6 s on 4 vCPUs (AMD EPYC).", "Together these used 52 vCPU-seconds."]}}